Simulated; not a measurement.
{"formula": "CsVF3", "space_group": "Pm-3m", "property": "relaxed structure and formation energy", "method": {"name": "r²SCAN+U (U = 1 eV on V)", "program": "dft", "known_error": "On oxides and halides with a U in our tests, it missed measured formation enthalpies by 0.03 eV per atom and volumes by 1% on average. Its competing phases and elements may have used any of our builds. Put on one zero, their energies agreed within 0.13 meV per atom in nine of ten, but about one magnetic run in fifty ended in another state."}, "notes": ["A learned potential took the relaxation's first steps, and DFT finished it. No distortion of lower symmetry was looked for, except any that an order of spins or orbitals brings, so the crystal may be unstable against one.", "The hull is built from a list of measured and predicted phases of these elements, in the same method. Most of those were relaxed by a learned potential and then loosely by DFT, which in a few left the potential's cell as it was.", "The energies of the metals with a U, and of O₂, F₂ and Cl₂, each have a shift that is fitted to measured formation enthalpies.", "In our tests on fluorides of Cr and Co, the method favoured the metal's higher valence by about 0.2 eV per metal atom, which bears on the energy above the hull.", "The formation energy is relative to bcc Cs, V's fitted energy and F₂'s fitted energy.", "Its gap is called direct or indirect in the zone of the magnetic cell, which is twice as large as the crystal's primitive cell and folds its bands.", "In our tests on five chlorides and bromides, the gap in r²SCAN with a U was up to 1.5 eV too narrow. We have tested no fluoride, whose gap may be several eV too narrow.", "r²SCAN+U can choose the wrong magnetic order, or give one to a crystal that really has none."], "caution": "Some of these results are doubtful; see the notes after them.", "structure": {"cell": {"a": 4.282}, "sites": [["Cs", "1a", 0, 0, 0], ["V", "1b", 0.5, 0.5, 0.5], ["F", "3c", 0, 0.5, 0.5]], "relaxed_in": "r²SCAN+U (U = 1 eV on V)", "before_relaxation": {"source": "a calculated one from the Alexandria database", "space_group": "Pm-3m", "cell": {"a": 4.356}, "sites": [["Cs", "1a", 0, 0, 0], ["V", "1b", 0.5, 0.5, 0.5], ["F", "3c", 0, 0.5, 0.5]]}}, "values": {"formation_energy_eV_per_atom": -3.037, "energy_above_hull_meV_per_atom": 11, "band_gap_eV": 3.65, "gap_is_direct": false, "least_direct_gap_eV": 3.74, "density_g_per_cm3": 5.09, "volume_Å3_per_atom": 15.71, "magnetic_order": "antiferromagnetic", "kind_of_order_is_decided_in_this_method": true, "net_moment_μB_per_formula_unit": 0.0, "dimensions_of_bonding": 3, "is_polar": false, "nearest_neighbours_Å": {"V–F": 2.14, "Cs–F": 3.03}, "neighbours": {"Cs": "12 F at 3.03 Å [CsF₁₂ cuboctahedron]", "V": "6 F at 2.14 Å [VF₆ octahedron]", "F": "2 V at 2.14 Å (180° apart) and 4 Cs at 3.03 Å"}, "shortest_distances_of_other_pairs_Å": {"Cs–V": 3.71}, "lowest_mixture_of_other_formulas": [{"formula": "Cs3V2F7", "space_group": "I4/mmm", "share_of_atoms": 0.654, "formation_energy_eV_per_atom": -3.031, "structure_is_by_analogy": true}, {"formula": "CsV2F6", "space_group": "Fd-3m", "share_of_atoms": 0.327, "formation_energy_eV_per_atom": -3.189, "structure_is_from": "our own calculations"}, {"formula": "V", "share_of_atoms": 0.018}], "energy_above_that_mixture_meV_per_atom": -9}, "notes_on_the_results": {"notes": ["Through its 6 F, V shares corners with 6 V (V–F–V 180°). That count leaves out Cs.", "The crystal lies 11 meV per atom above another structure of this formula, one built by analogy with a form of CsMnF₃, in space group P6_3/mmc. That structure has a formation energy of −3.048 eV per atom and 16.4 Å³ per atom, and is listed with 30 atoms in its primitive cell. On its own mesh of k-points, that structure's gap is 3.6 eV in r²SCAN+U (a full calculation may find another magnetic order, and a gap that differs by about 1 eV).", "The relaxed crystal is itself among the listed phases, one built by analogy with a form of RbVF₃.", "The lowest calculated mixture of competing phases rests on the fitted energy of V, with which that metal's compounds are usually off by 0.1 eV for each of its atoms, and seldom by over 0.3. Alloys and other metal-rich compounds of V are left out in r²SCAN+U, and one of them might lower the mixture.", "Occupations of the d shells' natural orbitals, out of 1 for each spin, with U = 1 eV on V: V, majority 1.00 × 3, 0.10 × 2 and minority 0.09 × 2, 0.03 × 3."]}, "run_times": {"relaxation_and_ground_state": ["The learned potential PET-OMat, first guess at the structure, which DFT may not use (5 atoms): 7 s on 4 vCPUs (Intel Xeon).", "r²SCAN+U single point, 8 runs (spin-polarised): from 5 s (5 atoms, 108 k-points, light settings) to 13 s (10 atoms, 6×6×6 k-mesh) on 4 vCPUs (Intel Xeon), summing to 63 s.", "r²SCAN+U relaxation (5 atoms, 108 k-points, spin-polarised, 4 steps): 13 s on 4 vCPUs (Intel Xeon).", "r²SCAN+U single point (5 atoms, 108 k-points, light settings): 4 s on 4 vCPUs (Intel Xeon).", "r²SCAN+U single point with band energies, 2 runs (10 atoms, 6×6×6 k-mesh, spin-polarised): 13 s (bands at 32 k-points) and 18 s (bands at 18 k-points) on 4 vCPUs.", "Together these used 7.9 vCPU-minutes."]}}